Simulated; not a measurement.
{"formula": "SrAg2F8", "space_group": "I422", "property": "vacancy", "of": {"defect": "F vacancy", "charge": 0}, "method": {"name": "r²SCAN supercell, relaxed in a fixed cell", "program": "dft", "known_error": "In 25 pure metals the vacancy's energy was 0.3 eV from the measured one on average and up to 1.1 eV off, and five vacancies other than O's in compounds with a gap were 0.2 to 1.1 eV too low; no alloy or metallic compound was checked, and of magnetic compounds only two oxides, whose O vacancies were 0.3 and 0.9 eV too high."}, "notes": ["It is in a supercell of 66 atoms that repeats every 10.5 Å.", "In the compound the chemical potential of F is at most its element's, and wherever it is lower, the vacancy costs less by as much.", "Only the neutral defect was calculated, though in a crystal with a gap a charged one may cost less.", "The remaining notes are on the crystal's structure and ground state.", "In our tests on oxides and fluorides of Cu or Ag that is beyond divalent, the gap in r²SCAN was typically 45 to 65% narrower than HSE06's, which may itself be too wide."], "structure": {"cell": {"a": 5.582, "c": 11.26}, "sites": [["Ag", "4d", 0, 0.5, 0.25], ["Sr", "2a", 0, 0, 0], ["F", "16k", 0.1703, 0.3194, 0.8684]], "relaxed_in": "r²SCAN", "starting_structure": "a calculated one, made by putting other elements into a structure from the Materials Project or the Crystallography Open Database and relaxing it with the learned potential PET-OMat"}, "values": {"formation_energy_with_its_atom_put_in_its_element_eV": 2.17, "the_same_with_no_atom_moved_eV": 2.8, "element_as": "F₂ molecules", "change_of_net_moment_muB": 1.0}, "ground_state": {"method": "r²SCAN", "program": "dft", "energy_above_hull_meV_per_atom": 0, "magnetic_order": "none"}, "notes_on_the_results": {"notes": ["Relaxing moves the nearest atom, Ag, by 0.01 Å inwards. The distances that shorten by 0.4 Å or more, to under 3.6 Å, are 1 Ag–F from 2.89 to 2.46 Å and 5 F–F from 3.97 to 3.46 Å.", "The crystal's gap in r²SCAN is 1.98 eV, and the vacancy leaves 3.0 electrons in it, about 0.5 eV above the valence band, and 1.0 electrons in it, about 1.1 eV above the valence band. Further filled levels lie up to about 0.3 eV above the valence band.", "A learned potential (PET-OMat) gave DFT its first guess, and found no other low minimum by pushing the atoms around this vacancy. From the undistorted crystal, DFT reached the same energy."]}, "run_times": {"this_property": ["The learned potential PET-OMat, relaxations of a supercell with a vacancy (65 atoms, 1 defect position): 1.9 min on 16 vCPUs (Intel Xeon).", "r²SCAN relaxation in a fixed cell, 5 runs (8 k-points): from 34 s (66 atoms, 6 steps) to 63 s (65 atoms, spin-polarised, 7 steps) on 16 vCPUs (AMD EPYC), summing to 4.4 min.", "r²SCAN single point, 6 runs (65 atoms, spin-polarised): from 23 s (8 k-points) to 1.7 min (3×3×3 k-mesh) on 16 vCPUs (AMD EPYC), summing to 4.8 min.", "r²SCAN single point, 2 runs (11 atoms): 11 s (48 k-points) and 22 s (162 k-points) on 4 vCPUs (Intel Xeon).", "Together these used 3.0 vCPU-hours.", "Its runs, timed or not, include those on the perfect crystal, but not any shared ones behind its element's energy."]}}